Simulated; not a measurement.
{"formula": "MoF5", "space_group": "Pbcm", "property": "orbital make-up of the electronic states", "method": {"name": "r²SCAN+U+rVV10 (U = 2.7 eV on Mo), with Löwdin's projections of the states", "program": "our DFT code", "known_error": "In our tests on eleven compounds of Cr to Ni, VASP's U, which acts on other orbitals than our DFT code's, gave the d states 1 to 9 points more of the valence edge, in one made the lowest empty state another band's, and moved the d states' centre up by up to 0.4 eV and the anion's p down by up to 0.6 in the five where those were compared, while another choice of orbitals often changes a share by 10 to 60% of itself."}, "notes": ["Our DFT code projects the states on free atoms' orbitals, made orthogonal by Löwdin's method, and our own script averages over energy, so counts and shares are approximate.", "A shell's centre is the mean energy of the middle 80% of its filled states, over all its element's atoms, and its marks are the means around their 10% and 90% points. Its count includes its share of the bonds, so a formally empty shell has one too.", "What a shell has below the lowest energy that is counted, as in the 2s bands of N, O and F, is left out, so its count can be short.", "Energies are from the valence-band top, and states are counted down to −12 eV. A shell may have gaps between its marks, so its centre is a mean and needn't be a level. Weight in a distant band can pull a mark far out, and the centre too.", "The U lowers the filled states of the shell that it acts on and raises the empty ones, so these figures depend on its size.", "The shares of the highest filled and the lowest empty state are means over any states that are degenerate with them. Those within 0.3 eV can differ, since a flatter band nearby can outweigh that state.", "The rest of the states lies in shells that aren't named, such as most elements' outer s, or in no orbital, as between the atoms. Most metals' empty p shells aren't projected on, so their neighbours' counts and shares take in part of that weight.", "The remaining notes are on the crystal's structure and ground state.", "r²SCAN+U+rVV10 can choose the wrong magnetic order, or give one to a crystal that really has none.", "A U can give moments to a compound with one d electron that really has none, as it does the metal SrVO₃, and VO₂, whose ions really pair."], "caution": "The crystal's structure or ground state is in some doubt; see the notes after the results.", "values": {"filled_shells": {"Mo 4d": {"electrons_per_atom": 3.1, "centre_eV": -5.35, "lower_mark_eV": -7.0, "upper_mark_eV": -0.2}, "F 2p": {"electrons_per_atom": 5.4, "centre_eV": -4.39, "lower_mark_eV": -6.5, "upper_mark_eV": -3.2}}, "shares_within_0.3_eV_of_the_valence_band_top_percent": {"Mo 4d": 53, "F 2p": 44, "the rest": 3}, "shares_within_0.3_eV_of_the_conduction_band_bottom_percent": {"Mo 4d": 67, "F 2p": 29, "the rest": 4}, "shares_of_the_highest_filled_state_percent": {"Mo 4d": 53, "F 2p": 45, "the rest": 2}, "shares_of_the_lowest_empty_state_percent": {"Mo 4d": 66, "F 2p": 29, "the rest": 5}}, "structure": {"cell": {"a": 7.585, "b": 7.787, "c": 5.902}, "sites": [["Mo", "4d", 0.2402, 0.0869, 0.25], ["F", "4c", 0.1498, 0.25, 0], ["F", "4d", 0.0106, 0.02, 0.25], ["F", "4d", 0.4243, 0.235, 0.25], ["F", "8e", 0.3168, 0.5568, 0.5233]], "relaxed_in": "r²SCAN+U+rVV10 (U = 2.7 eV on Mo)", "starting_structure": "a guess, made by putting other elements into another crystal's structure, and relaxing or resizing it with learned potentials"}, "ground_state": {"method": "r²SCAN+U+rVV10", "program": "our DFT code", "energy_above_hull_meV_per_atom": 9, "magnetic_order": "antiferromagnetic"}, "notes_on_the_results": {"notes": ["The remaining notes are on the crystal's structure and ground state.", "The crystal lies 9 meV per atom above another structure of this formula, one from the Materials Project in space group C2/m.", "The electrons with a U may settle in several states, and this is the lowest that a search found in this cell.", "The gap in r²SCAN+U+rVV10 may be too narrow, but a U on Mo or W can also open a gap in a crystal that is really a metal."]}, "run_times": {"this_property": ["Our DFT code, r²SCAN+U+rVV10 single point with density of states (24 atoms, 80 k-points, 560-point k-mesh for the density of states, spin-polarised): 2.5 min on 16 vCPUs (AMD EPYC)."]}}